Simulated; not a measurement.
{"series": "Core levels after a step on hydroxylated monoclinic HfO₂(-111), with 2.3 terminal OH and 2.3 bridging OH per nm²: Hf(NEt₂)₄ loses one NEt₂ after another, the first as it arrives from the gas", "what_changes": "the number of ligands already lost", "about": "These values are gathered from the members' own records, and the series may have further members that aren't given here. A pair of members is compared in the methods that have both. The methods disagree on it if two put it in opposite orders, each by more than any stated margin, and it's otherwise too close to tell if one is within that margin. Signs are counted likewise. A percentage is null where the mean size is within the margin. Agreement between methods doesn't show that they're right.", "quantities": [{"quantity": "Hf 4f7/2 binding energy from the clean face's vacuum level, in eV", "methods_and_checks": ["Plane-wave PAW DFT in VASP 6.6.1, as the difference of total energies with and without a core hole, corrected on a surface for the hole's periodic images. Each functional takes the same structure, which r²SCAN+rVV10 in our DFT code relaxed, mostly from a learned potential's proposal. Each element's binding energies are tied to one measured line, so the functionals' agreement on their size shows little, and it's their changes between members that test them. The runs have a frozen core, and on our test molecules r²SCAN's 2p shifts of Al, Si, P and S were on average 6 to 7% larger than all-electron PySCF's, by up to 0.6 eV, and some metals' were off by as large a share or more. A small shift whose initial- and final-state parts nearly cancel can be off by a larger one. A member with unlike atoms of an element gives the sort that its note names. Unless the quantity names an element, that atom can be of another element from one member to the next, as the one that binds comes first. Outside metals each face has its own zero, its vacuum level, so a change of binding energy between faces includes that of their potentials, and spectra wouldn't show it as it stands. Members can differ in their site and coverage, and their own records have the known errors."], "members": [{"member": "0", "note": "4f7/2 of Hf in C12H30HfN3, bonded to 3 N and C, and to 2 O of the surface; its sort is unchecked against measurements", "r²SCAN": 20.66, "HSE06": 20.66, "PBEsol": 20.34}, {"member": "1", "note": "4f7/2 of Hf in C8H20HfN2, bonded to 2 N, and to 4 O of the surface; its sort is unchecked against measurements", "r²SCAN": 20.34, "HSE06": 20.31, "PBEsol": 20.05}], "agreement": {"margin": 0.1, "all methods": {"on_each_member's_sign": {"agree": 2, "disagree": 0}, "on_each_pair's_order": {"agree": 1, "disagree": 0}}, "HSE06 against r²SCAN": {"on_each_member's_sign": {"agree": 2, "disagree": 0}, "on_each_pair's_order": {"agree": 1, "disagree": 0}, "mean_difference": -0.015, "mean_absolute_difference_as_percent_of_the_mean_size": 0.1, "mean_absolute_difference_in_changes_between_members_as_percent_of_their_mean_size": 9.4}, "PBEsol against r²SCAN": {"on_each_member's_sign": {"agree": 2, "disagree": 0}, "on_each_pair's_order": {"agree": 1, "disagree": 0}, "mean_difference": -0.305, "mean_absolute_difference_as_percent_of_the_mean_size": 1.5, "mean_absolute_difference_in_changes_between_members_as_percent_of_their_mean_size": 9.4}}}, {"quantity": "N 1s binding energy from the clean face's vacuum level, in eV", "methods_and_checks": ["Plane-wave PAW DFT in VASP 6.6.1, as the difference of total energies with and without a core hole, corrected on a surface for the hole's periodic images. Each functional takes the same structure, which r²SCAN+rVV10 in our DFT code relaxed, mostly from a learned potential's proposal. Each element's binding energies are tied to one measured line, so the functionals' agreement on their size shows little, and it's their changes between members that test them. The runs have a frozen core, and on our test molecules r²SCAN's 2p shifts of Al, Si, P and S were on average 6 to 7% larger than all-electron PySCF's, by up to 0.6 eV, and some metals' were off by as large a share or more. A small shift whose initial- and final-state parts nearly cancel can be off by a larger one. A member with unlike atoms of an element gives the sort that its note names. Unless the quantity names an element, that atom can be of another element from one member to the next, as the one that binds comes first. Outside metals each face has its own zero, its vacuum level, so a change of binding energy between faces includes that of their potentials, and spectra wouldn't show it as it stands. Members can differ in their site and coverage, and their own records have the known errors."], "members": [{"member": "0", "note": "1s of N in C12H30HfN3, bonded to 2 C and Hf, and to Hf of the surface; its sort is unchecked against measurements", "r²SCAN": 402.87, "HSE06": 402.97, "PBEsol": 403.0}, {"member": "1", "note": "1s of N in C8H20HfN2, bonded to 2 C and Hf, and to Hf of the surface; its sort is unchecked against measurements", "r²SCAN": 402.68, "HSE06": 402.79, "PBEsol": 402.85}], "agreement": {"margin": 0.1, "all methods": {"on_each_member's_sign": {"agree": 2, "disagree": 0}, "on_each_pair's_order": {"agree": 1, "disagree": 0}}, "HSE06 against r²SCAN": {"on_each_member's_sign": {"agree": 2, "disagree": 0}, "on_each_pair's_order": {"agree": 1, "disagree": 0}, "mean_difference": 0.105, "mean_absolute_difference_as_percent_of_the_mean_size": 0.0, "mean_absolute_difference_in_changes_between_members_as_percent_of_their_mean_size": 5.3}, "PBEsol against r²SCAN": {"on_each_member's_sign": {"agree": 2, "disagree": 0}, "on_each_pair's_order": {"agree": 1, "disagree": 0}, "mean_difference": 0.15, "mean_absolute_difference_as_percent_of_the_mean_size": 0.0, "mean_absolute_difference_in_changes_between_members_as_percent_of_their_mean_size": 21.1}}}, {"quantity": "C 1s binding energy from the clean face's vacuum level, in eV", "methods_and_checks": ["Plane-wave PAW DFT in VASP 6.6.1, as the difference of total energies with and without a core hole, corrected on a surface for the hole's periodic images. Each functional takes the same structure, which r²SCAN+rVV10 in our DFT code relaxed, mostly from a learned potential's proposal. Each element's binding energies are tied to one measured line, so the functionals' agreement on their size shows little, and it's their changes between members that test them. The runs have a frozen core, and on our test molecules r²SCAN's 2p shifts of Al, Si, P and S were on average 6 to 7% larger than all-electron PySCF's, by up to 0.6 eV, and some metals' were off by as large a share or more. A small shift whose initial- and final-state parts nearly cancel can be off by a larger one. A member with unlike atoms of an element gives the sort that its note names. Unless the quantity names an element, that atom can be of another element from one member to the next, as the one that binds comes first. Outside metals each face has its own zero, its vacuum level, so a change of binding energy between faces includes that of their potentials, and spectra wouldn't show it as it stands. Members can differ in their site and coverage, and their own records have the known errors."], "members": [{"member": "0", "note": "1s of C in C12H30HfN3, bonded to 2 H, N and C; its sort is unchecked against measurements", "r²SCAN": 290.55, "HSE06": 290.59, "PBEsol": 290.55}, {"member": "1", "note": "1s of C in C8H20HfN2, bonded to 2 H, N and C; its sort is unchecked against measurements", "r²SCAN": 290.11, "HSE06": 290.15, "PBEsol": 290.1}], "agreement": {"margin": 0.1, "all methods": {"on_each_member's_sign": {"agree": 2, "disagree": 0}, "on_each_pair's_order": {"agree": 1, "disagree": 0}}, "HSE06 against r²SCAN": {"on_each_member's_sign": {"agree": 2, "disagree": 0}, "on_each_pair's_order": {"agree": 1, "disagree": 0}, "mean_difference": 0.04, "mean_absolute_difference_as_percent_of_the_mean_size": 0.0, "mean_absolute_difference_in_changes_between_members_as_percent_of_their_mean_size": 0.0}, "PBEsol against r²SCAN": {"on_each_member's_sign": {"agree": 2, "disagree": 0}, "on_each_pair's_order": {"agree": 1, "disagree": 0}, "mean_difference": -0.005, "mean_absolute_difference_as_percent_of_the_mean_size": 0.0, "mean_absolute_difference_in_changes_between_members_as_percent_of_their_mean_size": 2.3}}}, {"quantity": "shift from the substrate's own line, of a surface atom that the species has changed, in eV", "methods_and_checks": ["Plane-wave PAW DFT in VASP 6.6.1, as the difference of total energies with and without a core hole, corrected on a surface for the hole's periodic images. Each functional takes the same structure, which r²SCAN+rVV10 in our DFT code relaxed, mostly from a learned potential's proposal. Each element's binding energies are tied to one measured line, so the functionals' agreement on their size shows little, and it's their changes between members that test them. The runs have a frozen core, and on our test molecules r²SCAN's 2p shifts of Al, Si, P and S were on average 6 to 7% larger than all-electron PySCF's, by up to 0.6 eV, and some metals' were off by as large a share or more. A small shift whose initial- and final-state parts nearly cancel can be off by a larger one. A member with unlike atoms of an element gives the sort that its note names. Unless the quantity names an element, that atom can be of another element from one member to the next, as the one that binds comes first. Outside metals each face has its own zero, its vacuum level, so a change of binding energy between faces includes that of their potentials, and spectra wouldn't show it as it stands. Members can differ in their site and coverage, and their own records have the known errors."], "members": [{"member": "0", "note": "4f7/2 of surface Hf bonded to 6 O, and to N of the species; its sort is unchecked against measurements", "r²SCAN": 0.02, "HSE06": 0.05, "PBEsol": 0.0}, {"member": "1", "note": "1s of surface O bonded to Hf, and to Hf of the species; its sort is unchecked against measurements", "r²SCAN": -1.16, "HSE06": -1.2, "PBEsol": -1.13}], "agreement": {"margin": 0.1, "all methods": {"on_each_member's_sign": {"agree": 1, "disagree": 0, "too_close_to_tell": 1}, "on_each_pair's_order": {"agree": 1, "disagree": 0}}, "HSE06 against r²SCAN": {"on_each_member's_sign": {"agree": 1, "disagree": 0, "too_close_to_tell": 1}, "on_each_pair's_order": {"agree": 1, "disagree": 0}, "mean_difference": -0.005, "mean_absolute_difference_as_percent_of_the_mean_size": 5.9, "mean_absolute_difference_in_changes_between_members_as_percent_of_their_mean_size": 5.9}, "PBEsol against r²SCAN": {"on_each_member's_sign": {"agree": 1, "disagree": 0, "too_close_to_tell": 1}, "on_each_pair's_order": {"agree": 1, "disagree": 0}, "mean_difference": 0.005, "mean_absolute_difference_as_percent_of_the_mean_size": 4.2, "mean_absolute_difference_in_changes_between_members_as_percent_of_their_mean_size": 4.2}}}]}